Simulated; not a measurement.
{"formula": "Tl2PaI2Cl4", "space_group": "C2/m", "property": "lattice thermal conductivity", "of": {"temperature_K": 600}, "method": {"name": "the phonons' Boltzmann equation with three-phonon, four-phonon and isotope scattering but none by spins, and wave-like tunnelling between branches, on forces from r²SCAN+rVV10", "program": "The DFT code, phono3py 4.13 and FourPhonon 1.3, with our own scripts for the force constants", "known_error": "In our tests near 300 K, some in PBEsol, crystals that were too anharmonic for this method or had imaginary modes came out at 0.3 to 4 times the measured value."}, "notes": ["I and Cl are ordered here on sites with like surroundings, over which a real sample may mix them at random. The conductivity is the ordered model's. Scattering by disorder is left out, so the disordered alloy's may be several times lower, above all where it mixes unlike masses.", "The forces are those of the ferromagnetic state that was calculated, at 0 K. Heat that the spins carry is left out, and so is their scattering of phonons. That scattering would lower the lattice's part, above all where the spins are disordered. In our test at 300 K, MnF₂, MnO and MnTe, and NiO and Fe₂O₃ with a U, came out at 0.7 to 1.4 times their measured conductivities, but Cr₂O₃ at 3.4 times.", "Pa is taken as one isotope, and the defects that radioactive decay leaves in a real crystal, which lower its conductivity, are left out.", "Wavevectors q are in the reciprocal axes of the conventional cell.", "The vibrations are calculated without spin–orbit coupling, which can shift them with such heavy atoms.", "The remaining notes are on the crystal's structure and ground state.", "Few compounds of Pa have been made, so a missing competing phase is likelier than usual.", "A partly filled 5f shell has several states in r²SCAN, and a calculation can end in one that is up to 0.1 eV per atom above the lowest, with another gap and another ranking of the magnetic orders.", "r²SCAN puts the filled 5f levels of protactinium too high and the empty ones too low, so the real gap may be much wider than r²SCAN's, as it was by 1.5 to 2 eV in our tests of three dioxides.", "With spin–orbit coupling a gap in r²SCAN+rVV10 is usually too narrow, so it needn't be nearer the real one than the gap without.", "r²SCAN+rVV10 can choose the wrong magnetic order, or give one to a crystal that really has none."], "caution": "Some of these results are doubtful; see the notes after them.", "values": {"conductivity_W_per_m_K": null}, "structure": {"cell": {"a": 12.71, "b": 7.202, "c": 7.141, "beta": 94.74}, "sites": [["Tl", "4i", 0.3204, 0, 0.7673], ["Pa", "2a", 0, 0, 0], ["I", "4i", 0.1463, 0, 0.36], ["Cl", "8j", 0.1172, 0.2563, 0.8573]], "relaxed_in": "r²SCAN+rVV10", "starting_structure": "a calculated one from the Alexandria database"}, "ground_state": {"method": "r²SCAN+rVV10", "program": "dft", "energy_above_hull_meV_per_atom": 61, "magnetic_order": "ferromagnetic", "kind_of_order_is_decided_in_this_method": false}, "notes_on_the_results": {"notes": ["The conductivity isn't settled, since in displacements as large as thermal motion's at 600 K the cubic forces are 34.9% of the harmonic ones, and we trust force constants of the lattice at rest only up to 30%. The fitted force constants give no imaginary phonon.", "Its phonons' widths are on average 43.7% of their frequencies, counting none as over 100%, where we trust this perturbation theory only up to 8%. Without four-phonon scattering, whose calculated rates are unsure once they are so high, the mean width would be 19.9%. The solution itself came to 0.18 W/(m K), as a mean over directions. That and the figures below may be far off, and count as no values. In our tests, crystals that were too anharmonic mostly came out at 0.4 to 0.9 times their measured conductivities, but CuI at 4 times. The force constants were fitted to the forces in 158 randomly displaced supercells, with Born charges found by perturbation theory with PBEsol+U, on the crystal as relaxed in that, with a U of 4 eV on Pa.", "By direction, the solution came to 0.18 W/(m K) along a, 0.20 along b and 0.17 along c, and its principal values are 0.16, 0.19 and 0.20. The lowest lies 30° from c.", "The heat capacity is 1.14 MJ/(m³ K). In displacements as large as classical thermal motion's, the cubic forces are 35% of the harmonic ones. The strongest bonds set that figure, which says little of a loosely held atom. Over all the modes, most of which carry little heat, the phonons' widths are on average 43.7% of their frequencies, and would be 19.9% without four-phonon scattering. Four-phonon collisions make 39% of the scattering of those that carry the heat.", "Half of the heat is carried by phonons below 16 cm⁻¹, and nine tenths below 253, in a spectrum that reaches 300 and whose widest gap runs from 166 to 243. Half is carried by free paths of over 1.6 nm, in modes that hold 1.3% of the heat capacity. Half is carried by phonons that are faster than 1.1 km/s, and half by those that live longer than 1.4 ps. These medians follow whichever modes still carry the heat, so more scattering can raise them.", "By frequency, in steps of 50 cm⁻¹ from zero, the shares of the heat are 73, 5, 7, 4, 1 and 11%. By branch, counted from the lowest at each wavevector, the first 6 carry 21, 30, 15, 1, 1 and 1%, and the other 21 together 31%.", "These are the 8 modes with the largest shares of the heat on this mesh of 1,210 wavevectors, each with its number of equivalent wavevectors, its frequency, speed and lifetime, and their joint share: branch 2 at q = (0, 0, 1/11), ×2, 5 cm⁻¹, 1.3 km/s, 26 ps, 2.6%; branch 2 at q = (0, 1/11, 0), ×2, 4 cm⁻¹, 1.0 km/s, 34 ps, 2.0%; branch 2 at q = (1/5, 0, 0), ×2, 7 cm⁻¹, 1.7 km/s, 8.2 ps, 1.9%; branch 1 at q = (0, 1/11, 1/11), ×4, 6 cm⁻¹, 1.0 km/s, 16 ps, 1.6%; branch 3 at q = (0, 0, 1/11), ×2, 9 cm⁻¹, 2.2 km/s, 5.2 ps, 1.5%; branch 3 at q = (0, 1/11, 0), ×2, 10 cm⁻¹, 2.2 km/s, 5.1 ps, 1.5%; branch 2 at q = (1/5, 0, −1/11), ×2, 6 cm⁻¹, 1.1 km/s, 18 ps, 1.4%; branch 3 at q = (0, 1/11, 1/11), ×4, 11 cm⁻¹, 1.9 km/s, 3.7 ps, 1.4%. The modes nearest Γ also stand for the longer waves that the mesh misses, so their shares, and those of the lowest frequencies, depend on the mesh. The four-phonon rates are sampled at random, so the lifetime and share of a mode that is scattered mostly that way can be far off.", "It would be 26% higher without four-phonon scattering, the same with one isotope of each element, and the same by relaxation times, which treat every collision as resisting the flow. Tunnelling between modes gives 66% of it, or 0.12 W/(m K), which is left out of the shares of the heat above. Our own correction for the longest sound waves, which phono3py's mesh samples poorly, gives 4% of the conductivity. In grains of 100 nm, whose walls scatter every phonon, it is 0.18 W/(m K), or 100% as much. That includes 0.12 W/(m K) of tunnelling, which was calculated again with the walls' scattering added to the modes' widths. Of the heat in those grains, tunnelling aside, half is carried below 17 cm⁻¹ and nine tenths below 256, and the lowest three branches carry 64%. With tunnelling, the conductivity within such a grain is 0.18 W/(m K) along a, 0.19 along b and 0.16 along c. Tunnelling isn't calculated again for the mean values without four-phonon scattering and with one isotope of each element, but is held at 0.12 W/(m K).", "By the fitted force constants, the lowest optical mode at Γ is 29 cm⁻¹, with 89% of its kinetic energy on Tl; and the lowest mode of the waves that double the cell, at q = (0, 0, 1/2), is 11 cm⁻¹, moving the atoms mostly along b, with 44% of its kinetic energy on Tl, 22% on Pa, 21% on I and 12% on Cl. Under 40 cm⁻¹ the fit can be off by tens of cm⁻¹, and can hide a weak instability. A mode can be low because its atoms are heavy, so these shares needn't show which atom is held most loosely.", "At 600 K its phonons are strongly damped. Heat then also shifts their frequencies, which is left out, and can change the value by a third or more.", "A separate calculation of its harmonic spectrum, by frozen waves, found no imaginary mode at its own wavevectors.", "The remaining notes are on the crystal's structure and ground state.", "The crystal's relaxation moved far from the starting structure.", "The ground state's moments on protactinium are the spins alone, without the orbital moments that spin–orbit coupling brings. The real moments on protactinium, and their order, may be quite different, or they may vanish.", "The magnetic order is undecided, since the lowest states are too close to rank with confidence. The spins lie 7.1 Å or more apart and hardly couple, so they would be paramagnetic at all but the lowest temperatures."]}, "run_times": {"this_property": ["Drawing of randomly displaced supercells: 1 s on 4 vCPUs (AMD EPYC).", "r²SCAN+rVV10 single point, 162 runs (spin-polarised): from 12 s (27 atoms, 9 k-points) to 3.0 min (45 atoms, 18 k-points) on 16 vCPUs, summing to 85 min.", "PBEsol+U single point, 4 runs (9 atoms, spin-polarised): from 7 s (18 k-points, light settings) to 34 s (36 k-points) on 4 vCPUs (Intel Xeon), summing to 66 s.", "PBEsol+U search for the lowest filling of the orbitals, 2 runs (9 atoms, 9 k-points, spin-polarised, light settings): 7 to 43 s each on 4 vCPUs (Intel Xeon).", "PBEsol+U relaxation (9 atoms, 36 k-points, spin-polarised, 18 steps): 4.6 min on 4 vCPUs (Intel Xeon).", "PBEsol+U relaxation, 2 runs (9 atoms, spin-polarised): 30 s (36 k-points, 3 steps) and 31 s (120 k-points, 2 steps) on 16 vCPUs (Intel Xeon).", "PBEsol+U single point with band energies, 2 runs (9 atoms, 120 k-points, spin-polarised): 23 s (bands at 75 k-points) and 30 s (bands at 30 k-points) on 16 vCPUs (Intel Xeon).", "PBEsol+U DFPT permittivity and Born charges with their ground state (9 atoms, 36 k-points, 48-point k-mesh for the field's response in a reduced basis, 360-point k-mesh for the sum of the electric susceptibility, spin-polarised): 2.9 min on 16 vCPUs (Intel Xeon).", "phono3py and FourPhonon, phonon Boltzmann transport with three-phonon scattering and randomly sampled four-phonon processes, after a fit of force constants to given forces (9 atoms, 1,210 three-phonon q-points): 7.2 min on 16 vCPUs (AMD EPYC).", "Together these used 26 vCPU-hours."]}}